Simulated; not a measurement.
{"formula": "La3Cu4Ga2", "space_group": "C2/m", "property": "electric field gradients and quadrupole couplings", "method": {"name": "r²SCAN", "program": "dft", "known_error": "In our tests on 74 crystals, 83 quadrupole couplings of various elements lay typically 10% from the measured ones, and within 25% four times in five, though small ones can be far off."}, "notes": ["The gradients are for atoms at rest. Vzz is the tensor's principal value of largest size. A coupling is the size of eQVzz/h, for the isotope's tabulated quadrupole moment Q (Stone, IAEA, INDC(NDS)-0833, 2021). A site's number counts its element's sites in the structure's order."], "caution": "Some of these results are doubtful; see the notes after them.", "values": {"sites": {"La1": {"Vzz_1e21_V_per_m2": -10.2, "asymmetry": 0.73, "isotope": "139La", "quadrupole_coupling_size_MHz": 50.8, "highest_NQR_line_MHz": 10.3}, "La2": {"Vzz_1e21_V_per_m2": 8.0, "asymmetry": 0.04, "isotope": "139La", "quadrupole_coupling_size_MHz": 39.9, "highest_NQR_line_MHz": 8.54}, "Cu1": {"Vzz_1e21_V_per_m2": 5.46, "asymmetry": 0.32, "Vzz_axis": "at 83° to its shortest bond (to Ga)", "isotope": "63Cu", "quadrupole_coupling_size_MHz": 29.0, "highest_NQR_line_MHz": 14.8}, "Cu2": {"Vzz_1e21_V_per_m2": 6.54, "asymmetry": 0.42, "Vzz_axis": "at 72° to its shortest bond (to Ga)", "isotope": "63Cu", "quadrupole_coupling_size_MHz": 34.8, "highest_NQR_line_MHz": 17.9}, "Ga": {"Vzz_1e21_V_per_m2": 2.53, "asymmetry": 0.15, "isotope": "69Ga", "quadrupole_coupling_size_MHz": 10.5, "highest_NQR_line_MHz": 5.26}}}, "structure": {"cell": {"a": 10.625, "b": 4.291, "c": 8.386, "beta": 100.37}, "sites": [["La", "2a", 0, 0, 0], ["La", "4i", 0.3722, 0, 0.6229], ["Cu", "4i", 0.0798, 0, 0.6433], ["Cu", "4i", 0.2621, 0, 0.9233], ["Ga", "4i", 0.3231, 0, 0.2223]], "relaxed_in": "r²SCAN", "starting_structure": "a calculated one from the Alexandria database"}, "ground_state": {"method": "r²SCAN", "program": "dft", "energy_above_hull_meV_per_atom": 45, "magnetic_order": "none"}, "notes_on_the_results": {"notes": ["By Löwdin's projections, Cu1's d orbitals hold 9.69 electrons, and dxy + dx²−y² − (dxz + dyz)/2 − dz² is 0.00, with z along the axis of Vzz; Cu2's d orbitals hold 9.71 electrons, and dxy + dx²−y² − (dxz + dyz)/2 − dz² is 0.00, with z along the axis of Vzz. These counts move charge from anions to cations, so they compare only between sites with like neighbours, and to about 0.03 electron. A positive imbalance makes Vzz more positive, but uneven p orbitals, which aren't counted, often outweigh it.", "At La1, La2 and Ga, a coarser mesh of k-points may change the gradient by up to a quarter, or by 0.04 × 10²¹ V/m² where it is small.", "The remaining notes are on the crystal's structure and ground state.", "Another structure of this formula, one from Alexandria in space group C2/m too but with its atoms arranged differently, lies 9 meV per atom below the crystal."]}, "run_times": {"this_property": ["r²SCAN single point with electric field gradients, 2 runs (9 atoms): 46 s (1,080 k-points) and 88 s (2,430 k-points) on 16 vCPUs (Intel Xeon).", "r²SCAN single point (9 atoms, 480 k-points): 37 s on 16 vCPUs (Intel Xeon).", "Together these used 46 vCPU-minutes."]}}